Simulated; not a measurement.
{"material": "amorphous Mg₀.₈Ta₀.₂O₁.₃ on SiGe₃", "family": "amorphous insulators on silicon, germanium and other cubic channels", "design": {"channel": "SiGe3", "host": "Mg", "guest": "Ta", "share": 0.2, "nitrogen": 0}, "what": "one periodic stack of amorphous Mg₀.₈Ta₀.₂O₁.₃ and SiGe₃(001), with two interfaces", "formula": "Mg48Ta12Ge64O94Si24", "method": "A stack is periodic, with two abrupt interfaces on SiGe₃(001), and has no native oxide, interlayer, hydrogen or fixed charge. The insulator has just enough extra anions to take the electrons of the faces' cut bonds. The channel is an unstrained, ordered cell of eight atoms, and not a random alloy. The insulator was melted and quenched between the faces by the learned potential PET-MAD, with every mass set to 25 u, under restraints that keep the channel whole, its back bonds free of anions, the anions apart and the film unpolarised. Then r²SCAN relaxed it for up to about eight steps at one k-point, with the channel's inner planes held, and lined up the two sides by the potentials at their atoms. The insulator's edges are medians over 6 cells of the glass alone, which PET-MAD quenched and r²SCAN relaxed. They are from PBE0 with 1/ε∞ of exact exchange, in one snapshot of PET-MAD's zero-point and 300 K vibrations. The channel's edges are HSE06's at r²SCAN's lattice, with the valence edge raised as spin–orbit coupling raises r²SCAN's. The code is our DFT code, but for the channel's lattice and spin–orbit shift and the glass's ε∞, which are VASP's.", "check_against_measurements": {"summary": "This method failed its check, against internal photoemission from one group on 12 channels and photoemission from seven groups on silicon. Between channels, a change in the insulator's conduction edge over the channel's valence edge was 0.68 eV off (root mean square), where 0.5 was allowed and predicting no change gives 0.70. A change of insulator was 0.69 eV off for electrons, against 0.64, and 0.87 for holes, against 0.92. Without silica, both were about twice as far off as predicting no change. Against internal photoemission, the conduction edges of insulators other than silica lay 0.5 eV too low on silicon, on average, and 0.5 eV too high on germanium. Barriers for holes were 0.7 eV too high on average, and Al₂O₃'s and HfO₂'s on silicon 0.9 to 2.3 eV too high. Nine of the alloy channels weren't compared, SiGe among them. The channel's gap, which the barrier for electrons subtracts, is unchecked, as are the density, the permittivity and the bonds.", "properties": {}}, "caveats": ["The potential feels no long-range field, and it sets where the ions near the interface end up, and so the interface's dipole. Melting eight pairs again in r²SCAN moved their mean barriers by up to 0.7 eV, and the standard errors leave that out.", "A stack has a gap if r²SCAN gives it over 0.3 eV at its one k-point. The others are averaged in, and the mean is unsound if they are the majority.", "By our own rule, a cell is partly crystallised if its cations' strongest Bragg peak is over half a perfect crystal's. Glassy ones have 0.15 to 0.4 of it, and some lie between.", "The hybrid's gaps of these glasses can miss those of real films by about 2 eV either way. Silica's is 9.9 eV against a measured 8.9 (Afanas'ev and Stesmans, 2000)."], "this_stack": {"electron_barrier_ev": 2.217, "hole_barrier_ev": 3.103, "r2scan_gap_at_one_k_point_ev": 1.227}, "mean_of_all_stacks": {"electron_barrier_ev": 2.367, "hole_barrier_ev": 2.953, "percent_with_a_gap": 100.0}, "partly_crystallised": false, "strongest_bragg_peak_of_the_cations": 0.204, "mean_atom_of_the_channel_faces": {"bonds_to_insulator_anions": 2.0, "bonds_to_insulator_cations": 0.062, "bonds_along_the_face": 0.0, "share_with_under_four_bonds": 0.0}, "largest_force_left_ev_angstrom": 0.181, "quench_ps": 14.4, "structure_from_learned_potential": {"lattice_angstrom": [[11.229, 0.0, 0.0], [0.0, 11.229, 0.0], [0.0, 0.0, 31.603]], "sites_fractional": [["Ge", 0.9781, 0.9851, 0.4449], ["Ge", 0.269, 0.2757, 0.4427], ["Ge", 0.994, 0.4894, 0.4496], ["Ge", 0.2763, 0.7924, 0.4507], ["Ge", 0.4988, 0.9938, 0.434], ["Ge", 0.7025, 0.2205, 0.4414], ["Ge", 0.4918, 0.4786, 0.4432], ["Ge", 0.773, 0.7565, 0.446], ["Ge", 0.3674, 0.1268, 0.397], ["Ge", 0.3714, 0.6298, 0.4053], ["Ge", 0.8637, 0.1214, 0.4002], ["Ge", 0.8847, 0.6218, 0.4007], ["Si", 0.1246, 0.382, 0.4001], ["Si", 0.1296, 0.8824, 0.402], ["Si", 0.6212, 0.3726, 0.3956], ["Si", 0.633, 0.8647, 0.3982], ["Si", 0.2449, 1.0, 0.3554], ["Si", 0.2485, 0.5045, 0.3576], ["Si", 0.7473, 0.9958, 0.3552], ["Si", 0.7521, 0.5004, 0.3569], ["Ge", 0.9995, 0.2505, 0.3578], ["Ge", 0.0063, 0.7532, 0.3572], ["Ge", 0.4975, 0.2497, 0.3534], ["Ge", 0.4995, 0.7457, 0.3568], ["Ge", 0.1264, 0.1236, 0.3109], ["Ge", 0.3736, 0.3764, 0.3109], ["Ge", 0.1264, 0.6236, 0.3109], ["Ge", 0.3736, 0.8764, 0.3109], ["Ge", 0.6264, 0.1236, 0.3109], ["Ge", 0.8736, 0.3764, 0.3109], ["Ge", 0.6264, 0.6236, 0.3109], ["Ge", 0.8736, 0.8764, 0.3109], ["Ge", 0.0014, 0.9986, 0.2655], ["Ge", 0.2486, 0.2514, 0.2655], ["Ge", 0.0014, 0.4986, 0.2655], ["Ge", 0.2486, 0.7514, 0.2655], ["Ge", 0.5014, 0.9986, 0.2655], ["Ge", 0.7486, 0.2514, 0.2655], ["Ge", 0.5014, 0.4986, 0.2655], ["Ge", 0.7486, 0.7514, 0.2655], ["Ge", 0.3736, 0.1236, 0.2211], ["Ge", 0.3736, 0.6236, 0.2211], ["Ge", 0.8736, 0.1236, 0.2211], ["Ge", 0.8736, 0.6236, 0.2211], ["Si", 0.1264, 0.3764, 0.2211], ["Si", 0.1264, 0.8764, 0.2211], ["Si", 0.6264, 0.3764, 0.2211], ["Si", 0.6264, 0.8764, 0.2211], ["Si", 0.2486, 0.9986, 0.1777], ["Si", 0.2486, 0.4986, 0.1777], ["Si", 0.7486, 0.9986, 0.1777], ["Si", 0.7486, 0.4986, 0.1777], ["Ge", 0.0014, 0.2514, 0.1777], ["Ge", 0.0014, 0.7514, 0.1777], ["Ge", 0.5014, 0.2514, 0.1777], ["Ge", 0.5014, 0.7514, 0.1777], ["Ge", 0.1264, 0.1236, 0.1332], ["Ge", 0.3736, 0.3764, 0.1332], ["Ge", 0.1264, 0.6236, 0.1332], ["Ge", 0.3736, 0.8764, 0.1332], ["Ge", 0.6264, 0.1236, 0.1332], ["Ge", 0.8736, 0.3764, 0.1332], ["Ge", 0.6264, 0.6236, 0.1332], ["Ge", 0.8736, 0.8764, 0.1332], ["Ge", 0.0024, 0.0036, 0.0856], ["Ge", 0.2501, 0.2482, 0.0861], ["Ge", 0.006, 0.4978, 0.089], ["Ge", 0.2463, 0.7503, 0.088], ["Ge", 0.5016, 0.0034, 0.0869], ["Ge", 0.7522, 0.2476, 0.0834], ["Ge", 0.5079, 0.4968, 0.0874], ["Ge", 0.7465, 0.7519, 0.0876], ["Ge", 0.3775, 0.1248, 0.0399], ["Ge", 0.3786, 0.6255, 0.0464], ["Ge", 0.8841, 0.1244, 0.0351], ["Ge", 0.8783, 0.6224, 0.0472], ["Si", 0.1342, 0.3838, 0.0435], ["Si", 0.134, 0.8826, 0.0429], ["Si", 0.6336, 0.3825, 0.0393], ["Si", 0.6326, 0.8871, 0.0431], ["Si", 0.2736, 0.9797, 0.9975], ["Si", 0.2783, 0.4886, 0.0026], ["Si", 0.7686, 0.9801, 0.9941], ["Si", 0.7847, 0.4878, 0.9995], ["Ge", 0.0021, 0.2855, 0.9924], ["Ge", 0.9824, 0.7707, 0.004], ["Ge", 0.486, 0.275, 0.9954], ["Ge", 0.4843, 0.773, 0.0046], ["O", 0.0738, 0.2828, 0.9414], ["Mg", 0.6111, 0.0681, 0.6654], ["Ta", 0.5109, 0.6702, 0.7206], ["O", 0.6365, 0.4516, 0.6405], ["O", 0.6932, 0.0468, 0.7275], ["O", 0.5502, 0.3001, 0.5538], ["Mg", 0.4036, 0.8019, 0.9173], ["Mg", 0.498, 0.9686, 0.7476], ["O", 0.0064, 0.5877, 0.5863], ["O", 0.5046, 0.8998, 0.8814], ["O", 0.7482, 0.9966, 0.6361], ["O", 0.3335, 0.0743, 0.871], ["O", 0.2491, 0.3193, 0.7526], ["Ta", 0.3434, 0.6461, 0.5721], ["Ta", 0.417, 0.5093, 0.855], ["Mg", 0.2011, 0.4016, 0.9248], ["Mg", 0.6434, 0.1048, 0.5244], ["Ta", 0.4432, 0.1928, 0.5834], ["Mg", 0.2463, 0.789, 0.7423], ["O", 0.7351, 0.2976, 0.7226], ["O", 0.6159, 0.5484, 0.7347], ["O", 0.742, 0.5762, 0.962], ["O", 0.8143, 0.1245, 0.5476], ["O", 0.4631, 0.0934, 0.6995], ["Mg", 0.7318, 0.4749, 0.5047], ["Mg", 0.6134, 0.6088, 0.9235], ["O", 0.1032, 0.5052, 0.8902], ["Mg", 0.8604, 0.7261, 0.8379], ["Mg", 0.878, 0.9314, 0.6679], ["O", 0.359, 0.8871, 0.7129], ["O", 0.5662, 0.1608, 0.8637], ["O", 0.2086, 0.9108, 0.6432], ["O", 0.2851, 0.5531, 0.622], ["O", 0.8746, 0.5487, 0.7028], ["Mg", 0.4556, 0.4833, 0.6423], ["O", 0.5121, 0.712, 0.9542], ["O", 0.5814, 0.8119, 0.7351], ["Mg", 0.2369, 0.3764, 0.6235], ["O", 0.3361, 0.1258, 0.6255], ["Ta", 0.0574, 0.5383, 0.8352], ["O", 0.2357, 0.1115, 0.7002], ["Mg", 0.1083, 0.1473, 0.5291], ["Mg", 0.6872, 0.1628, 0.9118], ["O", 0.9907, 0.3005, 0.7277], ["Ta", 0.3625, 0.2353, 0.7115], ["Ta", 0.0983, 0.9168, 0.5957], ["O", 0.5798, 0.1861, 0.6206], ["O", 0.9786, 0.8384, 0.5593], ["Mg", 0.8581, 0.958, 0.5272], ["O", 0.8404, 0.1878, 0.8772], ["O", 0.0793, 0.5406, 0.4926], ["O", 0.7108, 0.2684, 0.4929], ["Mg", 0.2568, 0.7416, 0.8439], ["O", 0.0366, 0.3018, 0.5505], ["O", 0.3961, 0.0428, 0.792], ["Mg", 0.736, 0.8535, 0.7693], ["Mg", 0.1938, 0.981, 0.9022], ["O", 0.3635, 0.3502, 0.6684], ["Ta", 0.0902, 0.2874, 0.775], ["Mg", 0.3499, 0.9192, 0.5314], ["Mg", 0.6264, 0.6094, 0.6166], ["O", 0.3608, 0.3794, 0.9825], ["Mg", 0.7129, 0.5434, 0.8442], ["O", 0.395, 0.9061, 0.4671], ["O", 0.4455, 0.775, 0.5524], ["Mg", 0.6022, 0.7814, 0.8469], ["Mg", 0.7683, 0.411, 0.6768], ["O", 0.1897, 0.9996, 0.5567], ["O", 0.0765, 0.8472, 0.7308], ["O", 0.6042, 0.9344, 0.8078], ["O", 0.7975, 0.416, 0.5592], ["O", 0.8925, 0.5392, 0.8443], ["O", 0.3423, 0.3812, 0.8864], ["O", 0.2015, 0.2468, 0.491], ["O", 0.5043, 0.6505, 0.6626], ["O", 0.2214, 0.7811, 0.5018], ["Mg", 0.0364, 0.4638, 0.701], ["O", 0.058, 0.7056, 0.8441], ["Mg", 0.102, 0.023, 0.7238], ["O", 0.0017, 0.0479, 0.4945], ["O", 0.4943, 0.9376, 0.6366], ["O", 0.941, 0.0834, 0.7005], ["O", 0.4537, 0.4605, 0.8014], ["O", 0.5582, 0.5051, 0.4924], ["Mg", 0.0894, 0.6802, 0.5338], ["O", 0.3739, 0.8794, 0.9813], ["O", 0.5741, 0.4955, 0.8793], ["O", 0.8824, 0.8889, 0.8133], ["Mg", 0.8356, 0.3031, 0.8288], ["O", 0.1055, 0.623, 0.6928], ["O", 0.8715, 0.8743, 0.4663], ["O", 0.8753, 0.4084, 0.4708], ["O", 0.5994, 0.0957, 0.4604], ["O", 0.7119, 0.6898, 0.8043], ["O", 0.4874, 0.5533, 0.5821], ["O", 0.6788, 0.9271, 0.5381], ["Ta", 0.8129, 0.1565, 0.7344], ["O", 0.4551, 0.0685, 0.5444], ["Mg", 0.1364, 0.664, 0.9226], ["O", 0.1029, 0.473, 0.7771], ["O", 0.2553, 0.5659, 0.8299], ["Mg", 0.1666, 0.4006, 0.5238], ["Mg", 0.8886, 0.7171, 0.5951], ["Mg", 0.6268, 0.7599, 0.5334], ["Mg", 0.8691, 0.2821, 0.5232], ["Mg", 0.2273, 0.0337, 0.8172], ["O", 0.9482, 0.6738, 0.7694], ["O", 0.7304, 0.7072, 0.887], ["Mg", 0.0392, 0.8245, 0.7946], ["O", 0.1979, 0.7471, 0.5843], ["O", 0.8484, 0.8579, 0.9829], ["O", 0.7194, 0.0404, 0.9528], ["O", 0.355, 0.6425, 0.7431], ["O", 0.4829, 0.2822, 0.7452], ["Mg", 0.4451, 0.4258, 0.5338], ["O", 0.7356, 0.4215, 0.8008], ["Mg", 0.9546, 0.4143, 0.5919], ["O", 0.0743, 0.0557, 0.8644], ["O", 0.3228, 0.3203, 0.5723], ["O", 0.9953, 0.7115, 0.9519], ["Ta", 0.9648, 0.7153, 0.7108], ["Mg", 0.0139, 0.2085, 0.889], ["Mg", 0.6437, 0.9007, 0.6001], ["O", 0.0249, 0.319, 0.8308], ["O", 0.7123, 0.7343, 0.5913], ["Mg", 0.8248, 0.7216, 0.9386], ["O", 0.2058, 0.0373, 0.9589], ["Ta", 0.4911, 0.0249, 0.8419], ["O", 0.2203, 0.549, 0.961], ["O", 0.8317, 0.8215, 0.7146], ["O", 0.8565, 0.1591, 0.7907], ["O", 0.0011, 0.0415, 0.6172], ["Mg", 0.0004, 0.2259, 0.6621], ["O", 0.3834, 0.3733, 0.4642], ["O", 0.2136, 0.8579, 0.8008], ["Mg", 0.5981, 0.3909, 0.7655], ["O", 0.7291, 0.6782, 0.4915], ["Mg", 0.9084, 0.045, 0.8387], ["O", 0.1178, 0.122, 0.7778], ["Mg", 0.8362, 0.1213, 0.6067], ["Mg", 0.786, 0.5697, 0.7624], ["Mg", 0.2895, 0.4958, 0.7719], ["O", 0.4353, 0.6818, 0.8632], ["Mg", 0.6806, 0.3336, 0.5965], ["O", 0.9738, 0.7868, 0.6472], ["Mg", 0.1247, 0.6384, 0.6305], ["Ta", 0.3518, 0.9861, 0.663], ["O", 0.8773, 0.387, 0.9822], ["O", 0.5324, 0.2345, 0.9443], ["Mg", 0.4215, 0.2245, 0.8958], ["O", 0.8471, 0.2819, 0.6357], ["O", 0.0779, 0.377, 0.6471], ["O", 0.2924, 0.5404, 0.5316], ["O", 0.2346, 0.8028, 0.9019]]}, "structure_after_r2scan": {"lattice_angstrom": [[11.229, 0.0, 0.0], [0.0, 11.229, 0.0], [0.0, 0.0, 31.603]], "sites_fractional": [["Ge", 0.9745, 0.9873, 0.4457], ["Ge", 0.2699, 0.2745, 0.44], ["Ge", 0.9839, 0.4884, 0.4486], ["Ge", 0.2745, 0.7886, 0.4492], ["Ge", 0.4967, 0.992, 0.4331], ["Ge", 0.7011, 0.2134, 0.4409], ["Ge", 0.4934, 0.476, 0.4435], ["Ge", 0.7685, 0.762, 0.4441], ["Ge", 0.3675, 0.1252, 0.3961], ["Ge", 0.3734, 0.6278, 0.4057], ["Ge", 0.8632, 0.1197, 0.3996], ["Ge", 0.88, 0.6243, 0.4005], ["Si", 0.1225, 0.3832, 0.4003], ["Si", 0.128, 0.8836, 0.4028], ["Si", 0.6226, 0.3708, 0.3965], ["Si", 0.6312, 0.8671, 0.397], ["Si", 0.2437, 0.999, 0.3548], ["Si", 0.248, 0.5039, 0.3573], ["Si", 0.747, 0.996, 0.3541], ["Si", 0.7515, 0.4996, 0.3563], ["Ge", 0.9997, 0.2506, 0.3572], ["Ge", 0.0056, 0.7532, 0.3568], ["Ge", 0.4982, 0.25, 0.3532], ["Ge", 0.499, 0.7452, 0.3562], ["Ge", 0.1264, 0.1236, 0.3109], ["Ge", 0.3736, 0.3764, 0.3109], ["Ge", 0.1264, 0.6236, 0.3109], ["Ge", 0.3736, 0.8764, 0.3109], ["Ge", 0.6264, 0.1236, 0.3109], ["Ge", 0.8736, 0.3764, 0.3109], ["Ge", 0.6264, 0.6236, 0.3109], ["Ge", 0.8736, 0.8764, 0.3109], ["Ge", 0.0014, 0.9986, 0.2655], ["Ge", 0.2486, 0.2514, 0.2655], ["Ge", 0.0014, 0.4986, 0.2655], ["Ge", 0.2486, 0.7514, 0.2655], ["Ge", 0.5014, 0.9986, 0.2655], ["Ge", 0.7486, 0.2514, 0.2655], ["Ge", 0.5014, 0.4986, 0.2655], ["Ge", 0.7486, 0.7514, 0.2655], ["Ge", 0.3736, 0.1236, 0.2211], ["Ge", 0.3736, 0.6236, 0.2211], ["Ge", 0.8736, 0.1236, 0.2211], ["Ge", 0.8736, 0.6236, 0.2211], ["Si", 0.1264, 0.3764, 0.2211], ["Si", 0.1264, 0.8764, 0.2211], ["Si", 0.6264, 0.3764, 0.2211], ["Si", 0.6264, 0.8764, 0.2211], ["Si", 0.2486, 0.9986, 0.1777], ["Si", 0.2486, 0.4986, 0.1777], ["Si", 0.7486, 0.9986, 0.1777], ["Si", 0.7486, 0.4986, 0.1777], ["Ge", 0.0014, 0.2514, 0.1777], ["Ge", 0.0014, 0.7514, 0.1777], ["Ge", 0.5014, 0.2514, 0.1777], ["Ge", 0.5014, 0.7514, 0.1777], ["Ge", 0.1264, 0.1236, 0.1332], ["Ge", 0.3736, 0.3764, 0.1332], ["Ge", 0.1264, 0.6236, 0.1332], ["Ge", 0.3736, 0.8764, 0.1332], ["Ge", 0.6264, 0.1236, 0.1332], ["Ge", 0.8736, 0.3764, 0.1332], ["Ge", 0.6264, 0.6236, 0.1332], ["Ge", 0.8736, 0.8764, 0.1332], ["Ge", 0.0023, 0.0022, 0.0862], ["Ge", 0.2504, 0.2469, 0.0867], ["Ge", 0.0066, 0.4965, 0.0894], ["Ge", 0.2458, 0.749, 0.0886], ["Ge", 0.5014, 0.002, 0.0873], ["Ge", 0.7525, 0.2461, 0.0845], ["Ge", 0.5068, 0.4963, 0.0879], ["Ge", 0.7461, 0.7515, 0.0883], ["Ge", 0.3754, 0.1214, 0.0402], ["Ge", 0.3748, 0.6222, 0.0465], ["Ge", 0.8813, 0.1211, 0.0359], ["Ge", 0.8759, 0.6197, 0.0481], ["Si", 0.1329, 0.38, 0.0437], ["Si", 0.1314, 0.8788, 0.0432], ["Si", 0.6319, 0.3783, 0.0406], ["Si", 0.6301, 0.8835, 0.0431], ["Si", 0.2704, 0.9758, 0.9983], ["Si", 0.2767, 0.4831, 0.0023], ["Si", 0.7668, 0.9763, 0.9952], ["Si", 0.7816, 0.483, 0.0016], ["Ge", 0.9973, 0.2805, 0.9942], ["Ge", 0.9799, 0.766, 0.0047], ["Ge", 0.4871, 0.2697, 0.9966], ["Ge", 0.481, 0.7696, 0.0055], ["O", 0.0622, 0.2709, 0.9422], ["Mg", 0.6047, 0.0587, 0.6657], ["Ta", 0.5008, 0.6536, 0.722], ["O", 0.6204, 0.443, 0.6391], ["O", 0.7114, 0.0495, 0.7188], ["O", 0.546, 0.2873, 0.552], ["Mg", 0.3953, 0.7917, 0.918], ["Mg", 0.4729, 0.9539, 0.748], ["O", 0.9936, 0.5912, 0.585], ["O", 0.4983, 0.89, 0.8831], ["O", 0.7393, 0.9713, 0.636], ["O", 0.3276, 0.0622, 0.873], ["O", 0.2317, 0.3, 0.7515], ["Ta", 0.3309, 0.6392, 0.5676], ["Ta", 0.4063, 0.4972, 0.8564], ["Mg", 0.1892, 0.3901, 0.9252], ["Mg", 0.637, 0.102, 0.5255], ["Ta", 0.4356, 0.182, 0.5828], ["Mg", 0.2398, 0.7726, 0.7452], ["O", 0.7192, 0.3022, 0.7271], ["O", 0.6119, 0.5324, 0.734], ["O", 0.7362, 0.5687, 0.9638], ["O", 0.8053, 0.116, 0.5531], ["O", 0.4489, 0.083, 0.7003], ["Mg", 0.7247, 0.4387, 0.5063], ["Mg", 0.6054, 0.5984, 0.9259], ["O", 0.091, 0.4923, 0.8915], ["Mg", 0.8523, 0.7156, 0.8405], ["Mg", 0.8451, 0.9163, 0.6801], ["O", 0.3359, 0.8811, 0.7135], ["O", 0.5577, 0.1506, 0.8641], ["O", 0.1999, 0.8997, 0.6405], ["O", 0.2684, 0.5464, 0.6177], ["O", 0.8568, 0.5359, 0.7047], ["Mg", 0.4342, 0.4758, 0.64], ["O", 0.5049, 0.7049, 0.9554], ["O", 0.5612, 0.7995, 0.7368], ["Mg", 0.2206, 0.3684, 0.6193], ["O", 0.3264, 0.1135, 0.6235], ["Ta", 0.0455, 0.5229, 0.8362], ["O", 0.2184, 0.1036, 0.6955], ["Mg", 0.1122, 0.1468, 0.5273], ["Mg", 0.6827, 0.1492, 0.9101], ["O", 0.9928, 0.2873, 0.7212], ["Ta", 0.3437, 0.2301, 0.7103], ["Ta", 0.1003, 0.92, 0.5914], ["O", 0.5699, 0.1769, 0.621], ["O", 0.9699, 0.8417, 0.561], ["Mg", 0.8475, 0.9553, 0.5278], ["O", 0.8299, 0.1684, 0.8726], ["O", 0.0669, 0.5434, 0.4921], ["O", 0.7154, 0.2551, 0.4934], ["Mg", 0.246, 0.7289, 0.8455], ["O", 0.0378, 0.301, 0.5464], ["O", 0.3856, 0.0312, 0.7937], ["Mg", 0.724, 0.8373, 0.7733], ["Mg", 0.186, 0.9708, 0.9034], ["O", 0.341, 0.343, 0.6663], ["Ta", 0.0643, 0.2651, 0.7755], ["Mg", 0.35, 0.9117, 0.5289], ["Mg", 0.6092, 0.6021, 0.6148], ["O", 0.3645, 0.3759, 0.9848], ["Mg", 0.7035, 0.5313, 0.8477], ["O", 0.3935, 0.9019, 0.4656], ["O", 0.4391, 0.7665, 0.5511], ["Mg", 0.5918, 0.7691, 0.8493], ["Mg", 0.7143, 0.4376, 0.6893], ["O", 0.193, 0.995, 0.5512], ["O", 0.071, 0.8203, 0.7323], ["O", 0.5945, 0.923, 0.8084], ["O", 0.7957, 0.39, 0.5628], ["O", 0.8815, 0.5298, 0.846], ["O", 0.333, 0.3685, 0.8881], ["O", 0.2015, 0.2447, 0.4881], ["O", 0.4911, 0.6374, 0.6642], ["O", 0.222, 0.7722, 0.5009], ["Mg", 0.0067, 0.4399, 0.6904], ["O", 0.0515, 0.6923, 0.8467], ["Mg", 0.1027, 0.999, 0.7253], ["O", 0.988, 0.0583, 0.4953], ["O", 0.4843, 0.9267, 0.6374], ["O", 0.9532, 0.0512, 0.7008], ["O", 0.445, 0.4446, 0.8035], ["O", 0.5587, 0.4945, 0.4937], ["Mg", 0.0749, 0.6814, 0.5327], ["O", 0.3702, 0.8749, 0.9826], ["O", 0.5629, 0.4858, 0.8819], ["O", 0.8758, 0.8766, 0.8139], ["Mg", 0.8268, 0.2879, 0.826], ["O", 0.0842, 0.5963, 0.6887], ["O", 0.8699, 0.8755, 0.4667], ["O", 0.8712, 0.4016, 0.471], ["O", 0.5972, 0.0918, 0.4607], ["O", 0.7009, 0.6779, 0.807], ["O", 0.4722, 0.5448, 0.5811], ["O", 0.6703, 0.9228, 0.5375], ["Ta", 0.8227, 0.1721, 0.7194], ["O", 0.4504, 0.0587, 0.5438], ["Mg", 0.127, 0.6529, 0.9219], ["O", 0.0926, 0.4484, 0.7813], ["O", 0.2467, 0.5528, 0.8313], ["Mg", 0.1581, 0.4015, 0.5168], ["Mg", 0.8756, 0.7206, 0.5977], ["Mg", 0.6193, 0.7559, 0.5311], ["Mg", 0.8722, 0.2595, 0.5248], ["Mg", 0.2188, 0.0222, 0.8192], ["O", 0.945, 0.6513, 0.7723], ["O", 0.7222, 0.6974, 0.8895], ["Mg", 0.031, 0.8042, 0.7956], ["O", 0.1873, 0.7418, 0.5814], ["O", 0.8471, 0.8541, 0.9843], ["O", 0.7199, 0.0345, 0.9531], ["O", 0.3463, 0.6242, 0.7445], ["O", 0.4669, 0.2839, 0.7412], ["Mg", 0.4378, 0.4142, 0.5325], ["O", 0.723, 0.4113, 0.8043], ["Mg", 0.9584, 0.4175, 0.5858], ["O", 0.0692, 0.0453, 0.8644], ["O", 0.3207, 0.3112, 0.5718], ["O", 0.9902, 0.7049, 0.9529], ["Ta", 0.9545, 0.6953, 0.7117], ["Mg", 0.0017, 0.1968, 0.8886], ["Mg", 0.6306, 0.8906, 0.5988], ["O", 0.0135, 0.3056, 0.834], ["O", 0.6996, 0.7241, 0.5895], ["Mg", 0.8183, 0.714, 0.9407], ["O", 0.2038, 0.0327, 0.9592], ["Ta", 0.4823, 0.0139, 0.8432], ["O", 0.2178, 0.5387, 0.9601], ["O", 0.8138, 0.7921, 0.7215], ["O", 0.8883, 0.1757, 0.7804], ["O", 0.0153, 0.0526, 0.6117], ["Mg", 0.0271, 0.1845, 0.6607], ["O", 0.3854, 0.3681, 0.4628], ["O", 0.2062, 0.8449, 0.8022], ["Mg", 0.5885, 0.3736, 0.7687], ["O", 0.7172, 0.6851, 0.4878], ["Mg", 0.9102, 0.0387, 0.8327], ["O", 0.1177, 0.106, 0.778], ["Mg", 0.8363, 0.095, 0.6115], ["Mg", 0.7825, 0.5577, 0.7674], ["Mg", 0.2761, 0.472, 0.7736], ["O", 0.4254, 0.671, 0.8643], ["Mg", 0.6661, 0.3208, 0.5973], ["O", 0.9477, 0.773, 0.653], ["Mg", 0.1145, 0.6376, 0.6291], ["Ta", 0.3413, 0.9777, 0.6624], ["O", 0.8743, 0.3831, 0.984], ["O", 0.5297, 0.2264, 0.9452], ["Mg", 0.4148, 0.2129, 0.8979], ["O", 0.8393, 0.2144, 0.6586], ["O", 0.0569, 0.3543, 0.6383], ["O", 0.2869, 0.5296, 0.5273], ["O", 0.2265, 0.7931, 0.9034]]}, "definitions": "The barrier for holes is the channel's valence edge less the insulator's, and that for electrons is the insulator's conduction edge less the channel's. By our own rule, the glass's valence edge passes over one filled level for every 20 anions, which in oxides usually puts it 0.2 to 0.7 eV under the highest, and with nitrogen can put it further. Its conduction edge passes over up to as many empty levels that are spread over fewer than ten atoms.", "run_times": ["r²SCAN and HSE06 on the channel's crystal in our DFT code (8 atoms): 227 s on 16 vCPUs (AMD EPYC).", "melt, quench and vibrations of the glass with PET-MAD, 6 runs (115 atoms): 1,229 to 3,295 s each on 4 vCPUs (AMD EPYC, Intel Xeon).", "r²SCAN relaxation of the glass in our DFT code, 6 runs (115 atoms): 214 to 335 s each on 16 vCPUs (AMD EPYC, Intel Xeon).", "levels of the glass in our DFT code, once with HSE06 and twice with dielectric-dependent PBE0, 6 runs (115 atoms): 270 to 458 s each on 16 vCPUs (AMD EPYC, Intel Xeon).", "melt and quench of the insulator on the channel with PET-MAD, 10 runs (242 atoms): 1,206 to 2,637 s each on 16 vCPUs (AMD EPYC).", "r²SCAN relaxation of the stack in our DFT code, 10 runs (242 atoms): 223 to 637 s each on 16 vCPUs (AMD EPYC, Intel Xeon)."]}